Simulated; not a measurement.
{"formula": "Y2Sn", "space_group": "Pnma", "property": "relaxed structure and formation energy", "method": {"name": "r²SCAN", "program": "dft", "known_error": "On alloys and other crystals with few anions or none in our tests, it missed measured formation enthalpies by 0.05 eV per atom and volumes by 1.5% on average. Its competing phases and elements may have used any of our builds. Put on one zero, their energies agreed within 0.13 meV per atom in nine of ten, but about one magnetic run in fifty ended in another state."}, "notes": ["A learned potential took the relaxation's first steps, and DFT finished it. No distortion of lower symmetry was looked for, except any that an order of spins or orbitals brings, so the crystal may be unstable against one.", "The values with spin–orbit coupling rest on a further run, with no atom moved. All the others leave it out.", "The hull is built from a list of measured and predicted phases of these elements, in the same method. Most of those were relaxed by a learned potential and then loosely by DFT, which in a few left the potential's cell as it was.", "In our tests the cohesive energies of 22 transition metals missed by 0.4 eV per atom on average, and a compound carries its elements' errors in proportion.", "The states at the Fermi level are averaged over about 0.1 eV.", "A label such as Y1 counts that element's sites, in the structure's order.", "The formation energy is relative to hcp Y (ferromagnetic in r²SCAN, unlike the real metal; the moments lower that metal by about 40 meV per Y atom) and grey Sn.", "Our list of phases has no other structure of this formula, so none was compared.", "r²SCAN puts grey tin, the reference for Sn, about 0.1 eV per atom too far below white tin, the metal (against the real difference in Mehl et al., arXiv:2010.07168). So a metal's formation energy can be about 0.1 eV too high for each Sn atom, as our fit to measured intermetallics also finds, with a wide scatter. That changes its energy above the hull only where elemental Sn is a competing phase."], "values": {"formation_energy_eV_per_atom": -0.7, "energy_above_hull_meV_per_atom": 70, "cohesive_energy_eV_per_atom": 4.53, "band_gap_eV": 0.0, "states_at_fermi_level_per_eV_per_atom": 0.48, "unenhanced_sommerfeld_coefficient_mJ_per_K2_per_mol_of_atoms": 1.13, "density_g_per_cm3": 5.8, "volume_Å3_per_atom": 28.32, "magnetic_order": "none", "formation_energy_with_spin_orbit_eV_per_atom": -0.702, "band_gap_with_spin_orbit_eV": 0.0, "states_at_fermi_level_with_spin_orbit_per_eV_per_atom": 0.48, "dimensions_of_bonding": 3, "is_polar": false, "nearest_neighbours_Å": {"Y–Sn": 3.15}, "neighbours": {"Y1": "5 Sn (2 at 3.15, 2 at 3.31 and 1 at 3.61 Å) and 8 Y at 3.44 to 3.85 Å", "Y2": "5 Sn (4 at 3.17 to 3.32 and 1 at 3.78 Å) and 8 Y at 3.44 to 3.85 Å", "Sn": "10 Y at 3.15 to 3.78 Å"}, "lowest_mixture_of_other_formulas": [{"formula": "Y5Sn3", "space_group": "P6_3/mcm", "share_of_atoms": 0.889, "formation_energy_eV_per_atom": -0.866, "structure_is_from": "the Materials Project"}, {"formula": "Y", "share_of_atoms": 0.111}], "energy_above_that_mixture_meV_per_atom": 70}, "structure": {"cell": {"a": 6.841, "b": 4.822, "c": 10.302}, "sites": [["Y", "4c", 0.0708, 0.25, 0.2073], ["Y", "4c", 0.1646, 0.25, 0.5472], ["Sn", "4c", 0.2026, 0.25, 0.868]], "relaxed_in": "r²SCAN", "before_relaxation": {"source": "a calculated one from the Open Quantum Materials Database", "space_group": "Pnma", "cell": {"a": 6.782, "b": 4.875, "c": 10.174}, "sites": [["Y", "4c", 0.0729, 0.25, 0.2068], ["Y", "4c", 0.1624, 0.25, 0.5498], ["Sn", "4c", 0.1956, 0.25, 0.8723]]}}, "notes_on_the_results": {"notes": ["The relaxed crystal is itself among the listed phases, one from OQMD.", "No lower state came from starting with parallel or opposed spins."]}, "run_times": {"relaxation_and_ground_state": ["The learned potential PET-MAD, first guess at the structure, which DFT may not use (12 atoms): 10 s on 4 vCPUs (AMD EPYC).", "r²SCAN single point, 8 runs (12 atoms): from 11 s (108 k-points, light settings) to 56 s (108 k-points, spin-polarised, light settings) on 4 vCPUs (AMD EPYC), summing to 4.2 min.", "r²SCAN single point, 4 runs: from 11 s (12 atoms, 280 k-points) to 27 s (24 atoms, 48 k-points, spin-polarised, light settings) on 16 vCPUs (AMD EPYC), summing to 77 s.", "r²SCAN relaxation (12 atoms, 120 k-points, 8 steps): 20 s on 16 vCPUs (AMD EPYC).", "r²SCAN single point with band energies (12 atoms, 140 k-points, bands at 150 k-points): 12 s on 16 vCPUs (AMD EPYC).", "r²SCAN single point with density of states (12 atoms, 64 k-points, 512-point k-mesh for the density of states): 12 s on 16 vCPUs (AMD EPYC).", "r²SCAN+SOC single point with density of states (12 atoms, 64 k-points, 512-point k-mesh for the density of states): 34 s on 16 vCPUs (AMD EPYC).", "Together these used 59 vCPU-minutes."]}}